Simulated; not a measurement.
{"subject": "Diffusion of one Mo adatom on Rh(111) with a quarter monolayer of N", "series": ["Adatoms on Rh(111) with a quarter monolayer of N, in which the adatom changes", "Mo adatoms on Rh(111), with a quarter monolayer of an adsorbate, in which the adsorbate changes"], "substrate": "The cell has Rh₆₄N₄ and one adatom, in 10.69 × 10.69 Å at 60°, and is 23.3 Å high. It was cut from the fcc crystal (a = 3.780 Å in PBEsol), with close-packed rows along x, and its lowest 32 atoms are held. The added element's arrangement is a chosen model, p(2×2) and begun in the fcc hollows, and wasn't compared with others, such as mixed, clustered or misfitted ones. The clean slab was relaxed in each semilocal method, also from one random shake, which found nothing lower by over 0.02 eV. The lowest site's slab was also relaxed without its adatom. It ended under that clean slab, by 0.75 eV in PBEsol (with atoms moved by up to 1.6 Å), 0.71 eV in r²SCAN+rVV10 (with atoms moved by up to 1.6 Å) and 0.71 eV in RPBE (with atoms moved by up to 1.6 Å). So there adsorption energies count from that reconstructed layer, which this cell's size may select, and whose arrangement the site may or may not share. The clean surface's other values, the changes from it and the names of places are of the first structure. No other reconstruction was tried, whatever the real face does.", "method": {"PBEsol": "Plane-wave PAW in the DFT code, with a cutoff of 510 eV (the middle of a smooth one), 3 × 3 k-points centred on Γ, Gaussian smearing of 0.15 eV extrapolated to zero, and a dipole correction. Spin is collinear, with a free moment. Each site and saddle is converged to 0.03 eV/Å on DFT's own forces, and each saddle's DFT curvature along its path is negative or nearly zero, unless a doubt says otherwise. Forces had an SCF tolerance of 1e-6 eV an atom, which is looser than the default. Each energy had the default, and the program's search for lower electronic states. In a magnetic slab that search keeps the order of the slab's moments.", "r²SCAN+rVV10": "Converged in the same way at its own lattice constant (+0.2%), with a cutoff of 510 eV. Its points began at PBEsol's, and it had no search of its own for other sites or paths.", "RPBE": "Converged in the same way at its own lattice constant (+1.9%), with a cutoff of 510 eV. Its points began at PBEsol's, and it had no search of its own for other sites or paths.", "search": "The learned potential PET-MAD-S v1.6.0, corrected to this case's 115 PBEsol points, proposed the structures. From 9 unlike places it found 37 sites and traced 72 paths between sites. Exchange with the surface's atoms isn't covered. Every energy here is DFT's, but which sites a saddle joins, and the stability of each point in other directions, rest on that corrected potential.", "left_out": "The energies have no zero-point or thermal part, and no spin–orbit coupling. The cell is neutral, and the surface has no defects but those named."}, "known_errors": ["No measurement on a strained, capped, alloyed or partly covered metal was compared. Against 87 measured barriers on flat faces, mostly of metals, r²SCAN+rVV10's median error is 26% (0.08 eV), more often too high than too low, which misses our mark of 20%. Between cases that share an adatom or a substrate and differ by over 0.1 eV, it has the right order in 169 of 186 pairs, with a mean error of 47% of the mean difference. The measurements have errors too, and those of different laboratories sometimes differ severalfold. On the 67 that all three have, the median errors are 25% in r²SCAN+rVV10, 26% in PBEsol and 19% in RPBE.", "Against 26 measured adsorption energies of metal atoms, nearly all on metals, r²SCAN+rVV10's median error is 26% (0.53 eV; always guessing the measured median gives 15%), and it binds too strongly in 21. That misses our mark of 10%.", "A harder search from other starts, begun on another potential, was made for 24 random cases of this sort. It changed none of 31 barriers by over 0.03 eV, and 2 more had a value in only one of the searches. Rearranged structures are only met by chance, and it met one over 0.1 eV below the usual search's lowest in 1 of those cases. In one its lowest site was 1.6 eV (20%) higher.", "In 15 random cases on flat metals, two more layers with a finer k-mesh and more vacuum changed barriers by a mean of 0.01 eV (2% of their mean size) and at most 0.03 eV, and adsorption energies by a mean of 0.04 eV (1% or less of their mean size) and at most 0.14 eV. In 1 case the larger cell gave no barrier. In one more the two cells' lowest sites were unlike structures, 2.8 eV apart.", "In 11 random cases on flat metals, a wider cell changed barriers by a mean of 0.01 eV (3% of their mean size) and at most 0.07 eV, and adsorption energies by a mean of 0.04 eV (1% of their mean size) and at most 0.11 eV. In one more the two cells' lowest sites were unlike structures, 1.1 eV apart."], "meanings": "An adsorption energy is from the clean slab and the free atom, and is negative where the atom binds. A barrier for hopping is the highest saddle on the lowest route that was found from the adatom's lowest site to a copy of it, less that site's energy. A structure counts as rearranged, and not as a site, if an atom of the slab has left its place, or if the adatom lies over 2 Å below where it would touch the slab from above (by covalent radii). The capping N isn't counted in that height, so a site may lie between the caps or under them. At a site the N may have moved to the next hollow, but not off the slab.", "doubts": ["Some of these results are doubtful; see the notes after them."], "energies_eV": {"barrier for hopping, in the easiest direction": {"PBEsol": 1.062, "r²SCAN+rVV10": 1.038, "RPBE": 1.074}, "adsorption energy": {"PBEsol": -6.241, "r²SCAN+rVV10": -5.181, "RPBE": -4.904}}, "agreement_between_methods": ["The barrier for hopping spans 0.036 eV among these 3 methods, or 3% of their mean size.", "The adsorption energy spans 1.337 eV among these 3 methods, or 25% of their mean size.", "They agree on the sign of each energy that more than one of them gives."], "rates_per_second": {"about": "At 25, 100, 250 and 400 °C, for crossing one copy of that saddle from the site that its barrier counts from, by transition-state theory with no tunnelling or recrossing. Every method takes PBEsol's prefactors, which treat the adatom alone, on a held slab, as a quantum harmonic oscillator. The prefactors haven't been checked against measurements, and an error of 0.1 eV in a barrier changes a rate 49-fold at 25 °C and 5.6-fold at 400 °C.", "hopping, in the easiest direction": {"prefactor": "7.2e12, 7.1e12, 6.9e12, 6.9e12 (from vibrations of 4.8, 7.1 and 8.9 THz at the site, and 5.6 and 7.9 THz across the saddle)", "PBEsol": "8.1e-6, 3.2e-2, 4.1e2, 7.7e4", "r²SCAN+rVV10": "2.1e-5, 6.8e-2, 7.0e2, 1.2e5", "RPBE": "5.1e-6, 2.2e-2, 3.1e2, 6.3e4", "fastest_over_slowest": "4.1, 3.1, 2.2, 1.9"}}, "routes_in_PBEsol": {"barrier for hopping, in the easiest direction": "Routes of this height span the whole plane. On the corrected potential one of them has 7 moves, of 0.0, 2.3, 0.0, 1.5, 0.1, 1.5 and 0.0 Å, and advances by (2.7, 4.6) Å. A move of under 0.3 Å is the surface's own rearrangement, such as a dimer's flip."}, "sites_and_saddles_in_PBEsol": {"lowest site": {"nearest_neighbours_A": "1 N at 1.76, 1 N at 1.98, 1 Rh at 2.40, 1 Rh at 2.61", "height_over_the_clean_slab's_outermost_atom_A": 0.93, "most_displaced_atom_of_the_slab": "N, by 1.60 Å, with its neighbours 1 Mo at 1.76, 1 Rh at 1.89 Å", "adatom's_Bader_charge_e": 1.29, "adatom's_Hirshfeld_moment_muB": 0.0, "change_in_the_work_function_eV": -1.0, "atoms_around_the_adatom_A": "Mo 0.00 0.00 0.00; N 1.62 0.66 -0.16; N -0.29 -1.81 -0.75; Rh -0.31 1.23 -2.04; Rh 1.11 -1.17 -2.05; Rh -1.65 -1.13 -1.97; Rh 2.36 1.12 -1.84; Rh -2.93 1.14 -2.04; Rh -0.28 -3.41 -1.94; Rh 1.10 3.48 -2.07"}, "saddle of the hop": {"energy_over_the_lowest_site_eV": 1.062, "nearest_neighbours_A": "1 N at 1.86, 1 Rh at 2.29, 2 Rh at 2.57", "height_over_the_clean_slab's_outermost_atom_A": 0.78, "most_displaced_atom_of_the_slab": "N, by 1.56 Å, with its neighbours 1 Rh at 1.87, 2 Rh at 1.88 Å", "adatom's_Bader_charge_e": 0.96, "adatom's_Hirshfeld_moment_muB": 0.0, "change_in_the_work_function_eV": -1.05, "adatom's_rough_share_of_the_motion_along_the_path": 0.85, "atoms_around_the_adatom_A": "Mo 0.00 0.00 0.00; N 1.54 0.89 -0.56; Rh -1.13 -0.65 -1.88; Rh 1.66 -0.67 -1.85; Rh 0.25 1.77 -1.85; Rh 0.31 -2.92 -1.88; Rh -2.37 1.73 -1.88; Rh 2.90 1.67 -1.84; Rh -2.41 -2.91 -1.78; Rh -3.73 -0.63 -1.78"}, "other site 1": {"energy_over_the_lowest_site_eV": 0.007, "nearest_neighbours_A": "1 N at 1.76, 1 N at 1.98, 1 Rh at 2.40, 1 Rh at 2.60", "height_over_the_clean_slab's_outermost_atom_A": 0.92, "most_displaced_atom_of_the_slab": "N, by 1.59 Å, with its neighbours 1 Mo at 1.76, 1 Rh at 1.89 Å", "adatom's_Bader_charge_e": 1.29, "adatom's_Hirshfeld_moment_muB": 0.0, "change_in_the_work_function_eV": -1.0, "atoms_around_the_adatom_A": "Mo 0.00 0.00 0.00; N 1.62 0.67 -0.15; N -0.28 -1.82 -0.73; Rh -0.32 1.24 -2.03; Rh 1.10 -1.17 -2.04; Rh -1.64 -1.12 -1.96; Rh 2.35 1.13 -1.83; Rh -2.92 1.16 -2.04; Rh -0.27 -3.41 -1.94; Rh 1.05 3.51 -2.06"}, "other site 2": {"energy_over_the_lowest_site_eV": 0.168, "nearest_neighbours_A": "1 N at 1.76, 1 N at 1.99, 1 Rh at 2.41, 1 Rh at 2.58", "height_over_the_clean_slab's_outermost_atom_A": 0.9, "most_displaced_atom_of_the_slab": "N, by 1.59 Å, with its neighbours 1 Mo at 1.76, 1 Rh at 1.90 Å", "adatom's_Bader_charge_e": 1.3, "adatom's_Hirshfeld_moment_muB": 0.0, "change_in_the_work_function_eV": -0.96, "atoms_around_the_adatom_A": "Mo 0.00 0.00 0.00; N 1.40 1.06 -0.15; N -1.72 0.67 -0.73; Rh 0.92 -0.92 -2.03; Rh -0.46 1.53 -2.03; Rh -1.78 -0.87 -1.95; Rh 2.21 1.48 -1.82; Rh -0.45 -3.15 -1.87; Rh -3.13 1.49 -1.91"}}, "clean_surface": {"work_function_eV": {"PBEsol": 5.68, "r²SCAN+rVV10": 5.67, "RPBE": 5.42}, "top_layer's_d_band_centre_from_the_Fermi_level_eV": {"PBEsol": {"Rh": -1.96}}, "largest_Hirshfeld_moment_of_an_atom_muB": {"PBEsol": 0.0, "r²SCAN+rVV10": 0.61, "RPBE": 0.0}}, "free_atom": {"moment_muB": {"PBEsol": 6.0, "r²SCAN+rVV10": 6.0, "RPBE": 6.0}}, "notes_on_the_results": {"doubts": ["The search in PBEsol ended with a site or path that DFT hadn't converged and that might change a barrier.", "The search in PBEsol stopped at its limit of paths or time, with rival routes untraced, so a barrier may be too high, and the direction that is called the easiest is only the easiest that was found.", "The clean slab is magnetic in r²SCAN+rVV10 (up to 0.61 μB on an atom), but not in PBEsol and RPBE. That magnetism may be an error of the functional, which its values then carry."]}, "run_times": ["r²SCAN+rVV10 relaxation of a bulk metal in the DFT code (1 atoms): 9 s on 8 vCPUs (AMD EPYC).", "r²SCAN+rVV10 relaxation of a clean slab (68 atoms): 1,416 s on 16 vCPUs (AMD EPYC).", "PBEsol relaxation of a bulk metal in the DFT code (1 atoms): 8 s on 8 vCPUs (AMD EPYC).", "PBEsol relaxation of a clean slab, 2 runs (68 atoms): 44 to 264 s each on 16 vCPUs (AMD EPYC).", "search for sites and paths on the learned potential PET-MAD-S v1.6.0 (69 atoms): 3,857 s on 8 vCPUs (AMD EPYC).", "PBEsol single points that steer the search in the DFT code, 36 runs (69 atoms): 147 to 980 s each on 16 vCPUs (AMD EPYC, AMD EPYC 9755, Intel Xeon, Intel Xeon 6975P-C).", "search for sites and paths on the learned potential PET-MAD-S v1.6.0, corrected to the DFT points so far, 5 runs (69 atoms): 4,500 to 7,721 s each on 16 vCPUs (AMD EPYC, Intel Xeon).", "PBEsol points that settle a minimum, and its search for lower states, in the DFT code, 6 runs (69 atoms): 720 to 2,859 s each on 16 vCPUs (AMD EPYC, AMD EPYC 9755, Intel Xeon, Intel Xeon 6975P-C).", "PBEsol points that settle a saddle, and its search for lower states, in the DFT code, 4 runs (69 atoms): 804 to 1,403 s each on 16 vCPUs (AMD EPYC, Intel Xeon 6975P-C).", "PBEsol single point of a clean slab, with the search for lower states, in the DFT code (68 atoms): 225 s on 16 vCPUs (AMD EPYC).", "PBEsol states of a free atom in the DFT code (1 atoms): 13 s on 8 vCPUs (AMD EPYC).", "PBEsol single points for the adatom's vibrations in the DFT code, 2 runs (69 atoms): 263 to 639 s each on 16 vCPUs (AMD EPYC, Intel Xeon).", "r²SCAN+rVV10 single point of a clean slab, with the search for lower states, in the DFT code (68 atoms): 591 s on 16 vCPUs (AMD EPYC).", "r²SCAN+rVV10 states of a free atom in the DFT code (1 atoms): 32 s on 8 vCPUs (AMD EPYC).", "r²SCAN+rVV10 points that settle a minimum, and its search for lower states, in the DFT code, 3 runs (69 atoms): 824 to 2,114 s each on 16 vCPUs (AMD EPYC, Intel Xeon).", "r²SCAN+rVV10 points that settle a saddle, and its search for lower states, in the DFT code, 2 runs (69 atoms): 1,230 to 3,634 s each on 16 vCPUs (AMD EPYC, Intel Xeon).", "RPBE relaxation of a bulk metal in the DFT code (1 atoms): 8 s on 8 vCPUs (AMD EPYC).", "RPBE relaxation of a clean slab, 2 runs (68 atoms): 68 to 377 s each on 16 vCPUs (AMD EPYC).", "RPBE single point of a clean slab, with the search for lower states, in the DFT code (68 atoms): 541 s on 16 vCPUs (AMD EPYC).", "RPBE states of a free atom in the DFT code (1 atoms): 12 s on 8 vCPUs (AMD EPYC).", "RPBE points that settle a minimum, and its search for lower states, in the DFT code, 3 runs (69 atoms): 746 to 971 s each on 16 vCPUs (AMD EPYC, Intel Xeon).", "RPBE points that settle a saddle, and its search for lower states, in the DFT code, 2 runs (69 atoms): 751 to 871 s each on 16 vCPUs (AMD EPYC).", "PBEsol relaxation of a clean slab (68 atoms): 14 s on one H100.", "PBEsol single point of a clean slab, with the search for lower states, in the DFT code (68 atoms): 24 s on one H100.", "r²SCAN+rVV10 relaxation of a clean slab (68 atoms): 24 s on one H100.", "r²SCAN+rVV10 single point of a clean slab, with the search for lower states, in the DFT code (68 atoms): 29 s on one H100.", "RPBE relaxation of a clean slab (68 atoms): 14 s on one H100.", "RPBE single point of a clean slab, with the search for lower states, in the DFT code (68 atoms): 27 s on one H100."]}